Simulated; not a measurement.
{"formula": "BaY4In5", "space_group": "P4/mmm", "property": "relaxed structure and formation energy", "method": {"name": "r²SCAN", "program": "dft", "known_error": "On alloys and other crystals with few anions or none in our tests, it missed measured formation enthalpies by 0.05 eV per atom and volumes by 1.5% on average. Its competing phases and elements may have used any of our builds. Put on one zero, their energies agreed within 0.13 meV per atom in nine of ten, but about one magnetic run in fifty ended in another state."}, "notes": ["A learned potential took the relaxation's first steps, and DFT finished it. No distortion of lower symmetry was looked for, except any that an order of spins or orbitals brings, so the crystal may be unstable against one.", "The hull is built from a list of measured and predicted phases of these elements, in the same method. Most of those were relaxed by a learned potential and then loosely by DFT, which in a few left the potential's cell as it was.", "In our tests the cohesive energies of 22 transition metals missed by 0.4 eV per atom on average, and a compound carries its elements' errors in proportion.", "The states at the Fermi level are averaged over about 0.1 eV.", "A label such as Y1 counts that element's sites, in the structure's order.", "Our list of phases has no other structure of this formula, so none was compared."], "structure": {"cell": {"a": 3.854, "c": 19.245}, "sites": [["Ba", "1a", 0, 0, 0], ["Y", "2g", 0, 0, 0.2169], ["Y", "2g", 0, 0, 0.4056], ["In", "1d", 0.5, 0.5, 0.5], ["In", "2h", 0.5, 0.5, 0.1274], ["In", "2h", 0.5, 0.5, 0.3118]], "relaxed_in": "r²SCAN", "before_relaxation": {"source": "a calculated one from the Alexandria database", "space_group": "P4/mmm", "cell": {"a": 3.845, "c": 19.463}, "sites": [["Ba", "1a", 0, 0, 0], ["Y", "2g", 0, 0, 0.2175], ["Y", "2g", 0, 0, 0.4063], ["In", "1d", 0.5, 0.5, 0.5], ["In", "2h", 0.5, 0.5, 0.1267], ["In", "2h", 0.5, 0.5, 0.3125]]}}, "values": {"formation_energy_eV_per_atom": -0.587, "energy_above_hull_meV_per_atom": 30, "cohesive_energy_eV_per_atom": 3.64, "band_gap_eV": 0.0, "states_at_fermi_level_per_eV_per_atom": 0.58, "unenhanced_sommerfeld_coefficient_mJ_per_K2_per_mol_of_atoms": 1.37, "density_g_per_cm3": 6.2, "volume_Å3_per_atom": 28.58, "magnetic_order": "none", "dimensions_of_bonding": 3, "is_polar": false, "nearest_neighbours_Å": {"Y–In": 3.22, "Ba–In": 3.67}, "neighbours": {"Ba": "8 In at 3.67 Å and 4 Ba at 3.85 Å", "Y1": "8 In (4 at 3.22 and 4 at 3.28 Å) and 1 Y at 3.63 Å", "Y2": "8 In at 3.27 Å and 6 Y (2 at 3.63 and 4 at 3.85 Å)", "In1": "8 Y at 3.27 Å and 2 In at 3.62 Å", "In2": "4 Y at 3.22 Å, 1 In at 3.55 Å and 4 Ba at 3.67 Å", "In3": "8 Y (4 at 3.27 and 4 at 3.28 Å) and 2 In at 3.55 and 3.62 Å"}, "lowest_mixture_of_other_formulas": [{"formula": "Y3In2", "space_group": "I4/mcm", "share_of_atoms": 0.5, "formation_energy_eV_per_atom": -0.592, "structure_is_by_analogy": true}, {"formula": "BaIn2", "space_group": "Imma", "share_of_atoms": 0.3, "formation_energy_eV_per_atom": -0.655, "structure_is_from": "the Materials Project"}, {"formula": "YIn", "space_group": "Cmcm", "share_of_atoms": 0.2, "formation_energy_eV_per_atom": -0.621, "structure_is_by_analogy": true}], "energy_above_that_mixture_meV_per_atom": 30}, "notes_on_the_results": {"notes": ["The formation energy is relative to bcc Ba, hcp Y (ferromagnetic in r²SCAN, unlike the real metal; the moments lower that metal by about 40 meV per Y atom) and tetragonal In.", "The YIn in the mixture lies 17 meV per atom below a measured form, which is in space group Pm-3m (COD 1539397).", "The relaxed crystal is itself among the listed phases, one from Alexandria.", "No lower state came from starting with parallel or opposed spins."]}, "run_times": {"relaxation_and_ground_state": ["The learned potential PET-MAD, first guess at the structure, which DFT may not use (10 atoms): 14 s on 4 vCPUs (AMD EPYC).", "r²SCAN single point, 9 runs (10 atoms): from 12 s (128 k-points, light settings) to 36 s (128 k-points, spin-polarised, light settings) on 4 vCPUs (AMD EPYC), summing to 3.3 min.", "r²SCAN single point, 2 runs (20 atoms, 64 k-points, spin-polarised, light settings): 11 to 12 s each on 16 vCPUs (AMD EPYC).", "r²SCAN relaxation (10 atoms, 128 k-points, 4 steps): 10 s on 16 vCPUs (AMD EPYC).", "r²SCAN single point with band energies (10 atoms, 162 k-points, bands at 111 k-points): 12 s on 16 vCPUs (AMD EPYC).", "Together these used 26 vCPU-minutes."]}}